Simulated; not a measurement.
{"formula": "Sc3CrO6", "space_group": "R-3", "property": "the electronic and static permittivities, Born charges and optical vibrations at Γ", "method": {"name": "the dielectric response, starting from the crystal as relaxed in PBE+U (U = 2.8 eV on Cr)", "program": "our DFT code", "run_in": "PBE+U", "as_run": ["Our DFT code calculated the response to a field and the vibrations at Γ by perturbation theory in PBE+U, for the relaxed crystal, in its magnetic order."], "by_quantity": ["birefringence: PBE+U, of the electrons alone, at long wavelengths; in size", "refractive index: PBE+U, of the electrons alone, at long wavelengths"], "in_general": "Perturbation theory gives the electronic permittivity and, except in most magnets, the Born charges. Where it can't take the ground state's functional, another stands in. Harmonic vibrations give the ions' part. Against measurements, r²SCAN's electronic permittivity was typically 5% off (HSE06's 2%), at worst 31% high or 66% low, and the top frequency 3%. Across 120 crystals, r²SCAN's static permittivity was typically 4% off below 20, and 21% above. Our DFT code gives the electrons' response and force constants. A repeat uses VASP. Our own scripts take slopes where runs give only forces or Berry phases, impose symmetry and sum rules, find the modes, and apply Gonze and Lee's formulas."}, "notes": ["Our DFT code calculated the response to a field and the vibrations at Γ by perturbation theory in PBE+U, for the relaxed crystal, in its magnetic order."], "structure": {"cell": {"a": 8.83, "c": 10.314}, "sites": [["Sc", "18f", 0.0423, 0.2669, 0.2057], ["Cr", "3a", 0, 0, 0], ["Cr", "3b", 0, 0, 0.5], ["O", "18f", 0.0249, 0.2097, 0.4012], ["O", "18f", 0.0273, 0.1864, 0.8775]], "relaxed_in": "PBE+U (U = 2.8 eV on Cr)", "starting_structure": "a calculated one from the Alexandria database"}, "values": {"electronic_permittivity": 4.84, "static_permittivity": 14.8, "refractive_index": 2.2, "birefringence": 0.022, "lowest_optical_vibration_at_Γ_in_cm⁻¹": 161, "highest_vibration_at_Γ_without_the_longitudinal_shift_in_cm⁻¹": 664, "highest_vibration_at_Γ_with_the_longitudinal_shift_in_cm⁻¹": 701}, "notes_on_the_results": {"notes": ["Electronic permittivity ε∞, with the ions held: 4.87 in the plane of a and b and 4.77 along c, with a mean of 4.84. Well below the gap and above the vibrations, the mean gives a refractive index of 2.200, and the birefringence is 0.022, with the lower index for a field along c.", "Born charges in e, as means over directions: Sc +3.78, Cr1 +3.01 (principal values +2.63, +2.63 and +3.77), Cr2 +3.10 (principal values +2.30, +3.50 and +3.50), O1 −2.39 (principal values −3.11, −2.08 and −1.98), O2 −2.41 (principal values −3.05, −2.51 and −1.67).", "Static permittivity, with the ions free and the cell held: 15.2 in the plane of a and b and 14.0 along c, with a mean of 14.8. Of the 9.96 that the ions add to the mean, 2.21 comes from the vibration at 297 cm⁻¹ (kinetic energy 49% O, 31% Sc and 20% Cr), 1.47 from that at 385 cm⁻¹ (63% O, 21% Cr and 16% Sc) and 1.23 from that at 385 cm⁻¹ (67% O, 18% Sc and 15% Cr). The lowest vibration that adds 0.1 or more is at 231 cm⁻¹ (67% Sc, 17% O and 16% Cr), and adds 0.15. The polar vibrations' mean frequency, weighted by what each adds and taken over inverse squares, is 354 cm⁻¹.", "Optical vibrations at Γ, without the longitudinal shift, run from 161 to 664 cm⁻¹, and number 57. The lowest one's kinetic energy is 58% Sc, 28% O and 14% Cr, and the highest one's 98% O. With the field that a long polar wave brings, the highest frequency in any direction is 701 cm⁻¹, and that vibration's kinetic energy is 72% O and 20% Sc."]}, "run_times": {"this_calculation": ["Our DFT code, PBE+U DFPT Γ-point phonons, permittivity and Born charges with their ground state (20 atoms, 81 k-points, spin-polarised): 6.0 min on 16 vCPUs (AMD EPYC)."]}}